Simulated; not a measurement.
{"property": "formation energy and charge levels of a defect in a 2D semiconductor or insulator", "host": "monolayer InSe (GaSe type)", "formula": "InSe", "defect": "Zn on a site of Se", "symbol": "Zn_Se", "series": ["Atoms on a site of Se, in monolayer InSe, with what is put in changing", "Monolayers with Zn on the site of an anion, with the host changing"], "method": "Plane-wave PAW DFT in our DFT code, on a free-standing monolayer that repeats only in its plane, with no symmetry and no vibrations. r²SCAN+rVV10 made 69 rough relaxations in a cell of 36 sites at one k-point, from different sites, remade bonds, random moves and net spins, and from the lowest neutral shapes among 120 relaxations in a learned potential. The search had no starts from the learned potential PET-MAD. In 3,051 other cases its starts gave a neutral form over 0.1 eV (4% of a typical gap) below the other first starts' in 1.0%, and such a form of another defect in 2.4%. That test covered only neutral states. r²SCAN+rVV10 relaxed the lowest few at each charge in the main cell of 144 sites at Γ, and HSE06, which has no dispersion here, relaxed the lowest few of those, and each charge's shape at the next. r²SCAN+rVV10 also tried HSE06's lowest. rev-vdW-DF2 relaxed only r²SCAN+rVV10's lowest, or failing that HSE06's. Each of these three functionals has its own lattice, which is held. Forces were brought under 0.025 eV/Å. The charges from −2 to +2 were tried. The screened hybrid is a single point on HSE06's structure. It is r²SCAN with a share of exact exchange that follows the sheet's calculated screening, from 14% at short range to 100% at long range. Spin–orbit coupling is only in the values that name it, which are single points with any moment along the normal. Each listed charge's lowest state in the main cell was tested by our DFT code's search for lower electronic states. A charged cell is corrected to a lone defect by our own form of the dielectric-slab correction (after Komsa and others, Phys. Rev. X 4, 031044), with r²SCAN+rVV10's static polarisabilities and the far atoms' potentials.", "lab_check_and_known_error": "This kind missed its lab check for levels, sites and ionisation energies, and passed it for the type of doping. The levels were measured by tunnelling in Mo and W dichalcogenides on substrates, while these sheets are free, and are themselves uncertain by 0.1 to 0.35 eV. With spin–orbit shifts added, HSE06's one-electron levels missed 21 measured depths by 0.30 eV on average (14% of the gap, against a mark of 10%), mostly by being shallower, and ordered 87% of clearly different pairs rightly. Its charge transition levels missed 12 by 0.29 eV (15%), the screened hybrid's by 0.27 (14%), and both ordered only 55% rightly. HSE06 had the measured type of doping in 24 of 26 cases, and the site, shape or spin in 10 of 14, some of them measured on thicker crystals, and two hosts' ionisation energies missed by 3% on average. Before doubtful measurements were set aside those were 25 of 29, 10 of 15 and, for three hosts, 6%. No formation energy was checked against a measurement. In r²SCAN+rVV10, and mostly in Mo and W dichalcogenides, a cell about twice as large moved formation energies and levels by 0.02 eV on average (under 1% of the mean energy or gap), though a shallow carrier's can move by 0.2. In that functional VASP repeated 49 formation energies to 0.02 eV on average (0.7% of their mean size), and 99 levels to under 0.01 eV (0.3% of the gap). In 59 cases from across this kind, a search with three times the starts found an HSE06 state that was over 0.1 eV lower (4% of a typical gap) at 10 of 195 charges, by up to 0.85 eV, though at none in a Mo or W dichalcogenide.", "definitions": "A defect counts as named while its guests stay near their sites and no other atom leaves its own by most of a bond. Other defects of the same atoms, such as swaps, weren't searched in full. Charge transition levels are thermodynamic, between the lowest shapes and spins found at each charge, and include the weakly screened energy of charging a sheet in vacuum. Of the band gaps, only the screened hybrid's and G₀W₀'s have that energy too, so a level just beyond another method's edge (a negative depth) can be inside a free sheet's gap. The screened hybrid's depths can be a few tenths of an eV too large, as its gap is mostly wider than G₀W₀'s and lacks spin–orbit coupling. A substrate or a dielectric would narrow the gap, and make donors and acceptors shallower. A carrier spreads over the cell if its mean weight on the outer half of the atoms is over 60% of that on all. A charge that is only such a carrier isn't counted, and a method that doesn't hold a charge has no value for its levels. A defect that is positive at mid-gap acts as a donor, and one that is negative as an acceptor, while a neutral one may still be a deep trap. There two charges are given where a level lies within 0.1 eV, and a neutral defect's spread carrier counts as given up. The screening length is 2π times the in-plane polarisability. One-electron levels are Kohn–Sham eigenvalues above that method's valence band, aligned by the far atoms with no charge correction. They're among the ten bands on either side of the last filled one, less those that spread over the cell. Without spin or spin–orbit coupling each holds two electrons. HSE06's solid reservoirs have r²SCAN+rVV10's cells, which are scaled to its own minimum unless they hold layers, chains or molecules. In a limit that is rich in one of the host's elements, the monolayer sets the other's, and no further compound is considered. A method in which the monolayer is unstable against its elements has no such limits. Heights count from the bent sheet, and nearest atoms are in Å from the defect's middle, with z along the normal. Moments are Hirshfeld's. A small v is a vacancy.", "notes": ["Zn_Se(+2) is counted, in r²SCAN+rVV10 and the runs that start from it, with another shape. There: One Zn lies 0.11 Å beyond the sheet's outer plane of atoms, in a hollow, with 2 Se at 2.55 Å and 2 In at 2.67 Å. A site of Se is empty, and around it In–In is 4.20 and 4.22 (×2) Å, against 4.01 Å in the perfect sheet. The sheet bends by 0.1 Å across the cell.", "Zn_Se(+2) ended with another shape in rev-vdW-DF2 than it started with.", "Zn_Se(0) has another spin within 0.05 eV in HSE06, so its spin is undecided.", "At the charge +1 the atoms ended as another defect than HSE06's, or didn't settle, in r²SCAN+rVV10, rev-vdW-DF2 and r²SCAN+rVV10 with spin–orbit coupling, so those values are left out.", "In HSE06 and the screened hybrid the charge +2 is stable over less than 0.15 eV, which is within the method's error."], "host_values": {"lattice_constants_Å": {"HSE06": [4.039], "r²SCAN+rVV10": [4.007], "rev-vdW-DF2": [4.049]}, "bonds_in_HSE06_Å": {"In–Se": [2.65], "In–In": [2.8]}, "band_gap_eV": {"HSE06": 2.27, "screened hybrid": 3.18, "r²SCAN+rVV10": 2.07, "rev-vdW-DF2": 1.46, "r²SCAN+rVV10 with spin–orbit coupling": 2.05, "G₀W₀ from r²SCAN, on HSE06's structure": 3.02}, "valence_band_from_the_vacuum_eV": {"HSE06": -6.43, "screened hybrid": -6.95, "r²SCAN+rVV10": -6.27, "rev-vdW-DF2": -6.16, "r²SCAN+rVV10 with spin–orbit coupling": -6.24}, "static_screening_length_in_r²SCAN+rVV10_Å": 40.1, "carriers_trapped_by_the_perfect_sheet": {"about": "In the same cells and methods, the sheet with no defect was searched for a pair of holes or of electrons that traps itself, from joined atoms and broken bonds, and in HSE06 for a single carrier, from a few distortions. A positive depth means that they are lower trapped than in the band, and a negative one that the state is metastable. No barrier to trapping was calculated, and none of this was checked against a measurement.", "states": [{"carriers": "a hole", "structure_in_HSE06": "No bond is made or broken. The largest moment is 0.09 μB, on Se.", "transition": "(+1/0)", "above_the_valence_band_eV": {"HSE06": -0.24, "screened hybrid": 0.2}}, {"carriers": "two holes", "structure_in_HSE06": "One In lies 1.09 Å outwards from a site of In, with 3 Se at 2.52 Å. One In lies 1.09 Å outwards from a site of In, with 3 Se at 2.52 Å. Those two sites are 2.80 Å apart, one above the other.", "transition": "(+2/0)", "above_the_valence_band_eV": {"HSE06": -0.41, "screened hybrid": -0.05, "r²SCAN+rVV10": -0.74}}]}, "formation_energy_eV_per_formula_unit": {"HSE06": -1.29, "r²SCAN+rVV10": -1.2, "rev-vdW-DF2": -0.89}}, "formation_energy_when_neutral_eV": {"from hcp Zn and solid Se (P3_121)": {"HSE06": 3.49, "r²SCAN+rVV10": 3.6, "rev-vdW-DF2": 2.96}, "on the two limits": "They are lower bounds, since a guest's own compounds with the host's elements may form first, which can raise them by several eV.", "In-rich, with Zn from hcp Zn": {"HSE06": 2.2, "r²SCAN+rVV10": 2.4, "rev-vdW-DF2": 2.07}, "Se-rich, with Zn from hcp Zn": {"HSE06": 3.49, "r²SCAN+rVV10": 3.6, "rev-vdW-DF2": 2.96}}, "charge_with_the_Fermi_level_at_mid_gap": {"HSE06": "0", "screened hybrid": "0"}, "charges_stable_within_the_gap": {"HSE06": [2, 1, 0, -1], "screened hybrid": [2, 1, 0, -1]}, "charge_transition_levels": [{"transition": "(+2/+1)", "caution": "Some of these results are doubtful; see the notes after them.", "from_the_vacuum_eV": {"HSE06": -6.36, "screened hybrid": -6.6}, "above_the_valence_band_eV": {"HSE06": 0.07, "screened hybrid": 0.35}, "below_the_conduction_band_eV": {"HSE06": 2.2, "screened hybrid": 2.83}, "notes_on_the_results": {"caution": ["In the screened hybrid the perfect sheet's own level for trapped holes is deeper than this one or within 0.2 eV of it, so in this step the defect holds them little better, if at all. At the charge +2, r²SCAN+rVV10 has another shape or spin than HSE06, and rev-vdW-DF2 starts from that. At the charge +2 the same atoms were 0.4 eV lower as another defect, in HSE06, which isn't counted. At the charge +1 the same atoms were 0.2 eV lower as another defect, in HSE06, which isn't counted."]}}, {"transition": "(+1/0)", "caution": "Some of these results are doubtful; see the notes after them.", "from_the_vacuum_eV": {"HSE06": -5.61, "screened hybrid": -5.69}, "above_the_valence_band_eV": {"HSE06": 0.82, "screened hybrid": 1.26}, "below_the_conduction_band_eV": {"HSE06": 1.45, "screened hybrid": 1.92}, "notes_on_the_results": {"caution": ["At the charge +1 the same atoms were 0.2 eV lower as another defect, in HSE06, which isn't counted."]}}, {"transition": "(0/-1)", "from_the_vacuum_eV": {"HSE06": -4.51, "screened hybrid": -4.66, "r²SCAN+rVV10": -4.53, "rev-vdW-DF2": -4.58, "r²SCAN+rVV10 with spin–orbit coupling": -4.53}, "above_the_valence_band_eV": {"HSE06": 1.93, "screened hybrid": 2.28, "r²SCAN+rVV10": 1.74, "rev-vdW-DF2": 1.58, "r²SCAN+rVV10 with spin–orbit coupling": 1.71}, "below_the_conduction_band_eV": {"HSE06": 0.34, "screened hybrid": 0.9, "r²SCAN+rVV10": 0.34, "rev-vdW-DF2": -0.12, "r²SCAN+rVV10 with spin–orbit coupling": 0.34}}, {"transition": "(-1/-2)", "from_the_vacuum_eV": {"HSE06": -3.71, "screened hybrid": -3.75, "r²SCAN+rVV10": -3.67, "rev-vdW-DF2": -3.88, "r²SCAN+rVV10 with spin–orbit coupling": -3.67}, "above_the_valence_band_eV": {"HSE06": 2.73, "screened hybrid": 3.2, "r²SCAN+rVV10": 2.6, "rev-vdW-DF2": 2.28, "r²SCAN+rVV10 with spin–orbit coupling": 2.58}, "below_the_conduction_band_eV": {"HSE06": -0.46, "screened hybrid": -0.02, "r²SCAN+rVV10": -0.53, "rev-vdW-DF2": -0.82, "r²SCAN+rVV10 with spin–orbit coupling": -0.53}}], "agreement_of_the_methods": "HSE06, r²SCAN+rVV10 and rev-vdW-DF2 agree on the sign of the formation energy from the elements, and span 0.64 eV, or 18% of the largest. HSE06 and screened hybrid agree on its charge at mid-gap. From the vacuum, the 2 functionals' (+2/+1) levels span 0.24 eV, or 11% of HSE06's gap. From the vacuum, the 2 functionals' (+1/0) levels span 0.08 eV, or 4% of HSE06's gap. From the vacuum, the 4 functionals' (0/-1) levels span 0.15 eV, or 7% of HSE06's gap. From the vacuum, the 4 functionals' (-1/-2) levels span 0.21 eV, or 9% of HSE06's gap.", "states": [{"charge": 2, "method": "HSE06", "net_spin_μB": 0, "structure": "One Zn lies 0.13 Å outwards from a site of Se, with 3 In at 3.10 Å.", "Bader_charges_e": ["Zn +0.18"], "one_electron_levels_in_the_gap_eV": {"HSE06": ["1.60 (×2): empty, 50% on In, 28% on Se, 22% on Zn", "1.94: empty, 49% on In, 32% on Zn, 19% on Se"], "r²SCAN+rVV10 with spin–orbit coupling": ["1.49 (×4): empty", "1.88 (×2): empty"]}, "charge_correction_eV": 2.74, "nearest_atoms": ["Zn 0.00 0.00 2.65", "In 0.01 -2.69 1.12", "In -2.33 1.36 1.12", "In 2.35 1.36 1.12", "Se -1.99 -3.45 2.60", "Se 2.00 -3.45 2.60", "Se -3.99 0.02 2.60", "Se -1.99 3.47 2.61", "Se 4.00 0.02 2.61", "Se 2.01 3.47 2.61"], "next_states_found": [{"higher_by_eV": {"HSE06": 0.02}, "net_spin_μB": 0, "structure": "One Zn lies 0.20 Å beyond the sheet's outer plane of atoms, in a hollow, with 2 Se at 2.65 Å and 2 In at 2.73 and 2.75 Å. A site of Se is empty, and around it In–In is 4.32 and 4.38 (×2) Å, against 4.04 Å in the perfect sheet. The sheet bends by 0.1 Å across the cell."}]}, {"charge": 1, "method": "HSE06", "net_spin_μB": 1, "structure": "One Zn lies 0.49 Å inwards and 0.16 Å sideways from a site of Se, with 3 In at 2.67, 2.72 and 2.94 Å.", "largest_moments_μB": ["Zn 0.22", "In 0.20", "In 0.16"], "Bader_charges_e": ["Zn +0.06"], "one_electron_levels_in_the_gap_eV": {"HSE06": ["0.67: up, filled, 47% on In, 30% on Se, 24% on Zn", "1.55: up, empty, 49% on In, 28% on Se, 23% on Zn", "1.54: down, empty, 50% on In, 27% on Se, 23% on Zn", "1.67: down, empty, 49% on In, 28% on Se, 23% on Zn"]}, "charge_correction_eV": 0.69, "nearest_atoms": ["Zn 0.00 0.00 2.13", "In 0.20 -2.55 1.36", "In -2.05 1.57 1.31", "In 2.35 1.51 1.22", "Se -3.85 0.15 2.63", "Se 4.06 0.11 2.64", "Se -1.91 -3.44 2.66", "Se 2.10 3.65 2.67"]}, {"charge": 0, "method": "HSE06", "net_spin_μB": 0, "structure": "One Zn lies 0.17 Å inwards and 0.27 Å sideways from a site of Se, with 3 In at 2.53 and 2.75 (×2) Å. Around a taken site of Se, In–In has closed from 4.04 to 3.51 Å.", "Bader_charges_e": ["Zn +0.05"], "one_electron_levels_in_the_gap_eV": {"HSE06": ["0.02: filled, 67% on Se, 33% on In", "0.78: filled, 49% on In, 31% on Se, 20% on Zn", "2.03: empty, 48% on In, 32% on Se, 20% on Zn"], "r²SCAN+rVV10 with spin–orbit coupling": ["0.02 (×2): filled", "0.72 (×2): filled", "1.69 (×2): empty"]}, "nearest_atoms": ["Zn 0.00 0.00 2.49", "In 0.00 -2.37 1.62", "In 1.75 1.77 1.33", "In -1.75 1.77 1.33", "Se -3.71 0.32 2.58", "Se 3.72 0.32 2.58", "Se 2.11 -3.48 2.74", "Se -2.11 -3.48 2.74"], "next_states_found": [{"higher_by_eV": {"HSE06": 0.04}, "net_spin_μB": 2, "structure": "One Zn lies 0.55 Å inwards from a site of Se, with 3 In at 2.64 Å."}, {"higher_by_eV": {"HSE06": 0.09}, "net_spin_μB": 0, "structure": "One Zn lies 2.11 Å inwards and 0.15 Å sideways from a site of Se, with 1 Se at 2.54 Å and 3 In at 2.56 and 2.67 (×2) Å."}]}, {"charge": -1, "method": "HSE06", "net_spin_μB": 1, "structure": "One Zn lies 0.38 Å inwards and 0.09 Å sideways from a site of Se, with 3 In at 2.52 and 2.60 (×2) Å. The sheet bends by 0.2 Å across the cell.", "largest_moments_μB": ["Zn 0.21", "In 0.18", "In 0.17", "Se 0.05", "Se 0.05", "In 0.05"], "Bader_charges_e": ["Zn +0.01"], "one_electron_levels_in_the_gap_eV": {"HSE06": ["0.01: up, filled, 66% on Se, 34% on In", "0.05: up, filled, 66% on Se, 33% on In", "0.13: up, filled, 61% on Se, 35% on In", "1.13: up, filled, 50% on In, 29% on Se, 21% on Zn", "1.25: up, filled, 48% on In, 30% on Se, 22% on Zn", "0.02: down, filled, 66% on Se, 34% on In", "0.06: down, filled, 66% on Se, 34% on In", "0.18: down, filled, 58% on Se, 36% on In, 6% on Zn", "1.27: down, filled, 50% on In, 29% on Se, 21% on Zn", "2.08: down, empty, 51% on In, 30% on Se, 20% on Zn"], "r²SCAN+rVV10 with spin–orbit coupling": ["0.01 (×2): filled", "0.05 (×2): filled", "0.14: filled", "0.18: filled", "1.12: filled", "1.20 (×2): filled", "1.76: empty"]}, "charge_correction_eV": 0.66, "nearest_atoms": ["Zn 0.00 0.00 2.42", "In 2.09 1.22 1.75", "In -0.25 -2.46 1.62", "In -2.25 1.03 1.61", "Se -2.12 3.47 2.75", "Se 1.95 -3.57 2.75"]}, {"charge": -2, "method": "HSE06", "net_spin_μB": 0, "structure": "One Zn lies 0.29 Å inwards from a site of Se, with 3 In at 2.52 Å. The sheet bends by 0.3 Å across the cell.", "Bader_charges_e": ["Zn +0.04"], "one_electron_levels_in_the_gap_eV": {"HSE06": ["0.02 (×2): filled, 65% on Se, 35% on In", "0.12 (×2): filled, 66% on Se, 34% on In", "0.38: filled, 57% on Se, 37% on In, 5% on Zn", "1.47 (×2): filled, 51% on In, 30% on Se, 20% on Zn"], "r²SCAN+rVV10 with spin–orbit coupling": ["0.02 (×4): filled", "0.12 (×4): filled", "0.39 (×2): filled", "1.46 (×4): filled"]}, "charge_correction_eV": 2.67, "nearest_atoms": ["Zn 0.00 0.00 2.62", "In 0.00 -2.41 1.88", "In 2.08 1.21 1.88", "In -2.08 1.21 1.88", "Se -2.11 3.73 2.86", "Se 4.28 -0.04 2.86", "Se 2.11 3.73 2.86", "Se -4.28 -0.04 2.86", "Se 2.17 -3.69 2.86", "Se -2.17 -3.69 2.86", "In 0.00 -2.44 -1.00", "In 2.11 1.22 -1.00", "In -2.11 1.22 -1.00"]}], "run_times": ["r²SCAN+rVV10 single point in our DFT code (36 atoms): 12 s on 4 vCPUs (AMD EPYC).", "r²SCAN+rVV10 rough relaxations of the search, up to eight in turn, in our DFT code, 13 runs (36 atoms): 72 to 1,264 s each on 4 vCPUs (AMD EPYC 9755).", "relaxations with a learned potential, and not DFT (36 atoms): 2 s on one shared H100.", "r²SCAN+rVV10 single point in our DFT code, 7 runs (144 atoms): 79 to 337 s each on 16 vCPUs (AMD EPYC, AMD EPYC 9755).", "r²SCAN+rVV10 relaxation in our DFT code, 9 runs (144 atoms): 343 to 2,053 s each on 16 vCPUs (AMD EPYC 9755, Intel Xeon Platinum 8488C).", "HSE06 single point in our DFT code (144 atoms): 15 s on one H200.", "HSE06 relaxation in our DFT code, 20 runs (144 atoms): 17 to 114 s each on one H100.", "HSE06 search for a lower electronic state in our DFT code, 7 runs (144 atoms): 49 to 63 s each on one H100.", "r²SCAN+rVV10 search for a lower electronic state in our DFT code, 7 runs (144 atoms): 511 to 880 s each on 16 vCPUs (AMD EPYC 9755).", "screened hybrid single point in our DFT code (144 atoms): 53 s on one H200.", "screened hybrid single point with a search for a lower electronic state in our DFT code, 5 runs (144 atoms): 75 to 187 s each on one H100.", "rev-vdW-DF2 single point in our DFT code (144 atoms): 48 s on 16 vCPUs (AMD EPYC).", "rev-vdW-DF2 relaxation with a search for a lower electronic state in our DFT code, 5 runs (144 atoms): 256 to 916 s each on 16 vCPUs (AMD EPYC 9755).", "r²SCAN+rVV10 spin–orbit single point in our DFT code (144 atoms): 18 s on one H200.", "r²SCAN+rVV10 spin–orbit single point with a search for a lower electronic state in our DFT code, 5 runs (144 atoms): 18 to 58 s each on one H100."]}